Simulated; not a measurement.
{"formula": "OsP2", "space_group": "Pnnm", "property": "electronic permittivity and Born charges", "method": {"name": "HSE06 perturbation theory, with the ions held, on the structure from r²SCAN", "program": "dft", "known_error": "In our tests of HSE06 on 19 crystals without moments, the electronic permittivity was typically 2% from the measured one, and at worst 35% too low."}, "notes": ["The indices and the reflectance, at normal incidence, hold well below the gap and above the vibrations, and the polarisability is by Clausius and Mossotti's relation. A single permittivity is a mean over directions, and the single index and the reflectance follow from the mean electronic permittivity. The principal indices are listed lowest first, and the birefringence is their spread.", "Tensors have x along a and y in the plane of a and b, and a Born tensor is that of the atom at its site's listed position, with a row for each direction of the field.", "The structure's stability wasn't tested in HSE06.", "The values leave out spin–orbit coupling."], "caution": "Some of these results are doubtful; see the notes after them.", "structure": {"cell": {"a": 5.101, "b": 5.909, "c": 2.943}, "sites": [["Os", "2a", 0, 0, 0], ["P", "4g", 0.1633, 0.3729, 0]], "relaxed_in": "r²SCAN", "starting_structure": "a measured one from the Crystallography Open Database"}, "values": {"electronic_permittivity": 14.4, "refractive_index": 3.79, "principal_refractive_indices": [3.627, 3.836, 3.898], "birefringence": 0.271, "reflectance_below_the_gap": 0.339, "electronic_polarisability_Å3_per_formula_unit": 8.65, "electronic_permittivity_tensor": [[14.7, 0, 0], [0, 15.2, 0], [0, 0, 13.2]], "born_charges_e": [{"site": "Os", "mean": -6.15, "tensor": [[-6.32, 0.09, 0], [1.24, -5.23, 0], [0, 0, -6.91]]}, {"site": "P", "mean": 3.08, "tensor": [[3.16, 0.38, 0], [0.38, 2.62, 0], [0, 0, 3.45]]}]}, "ground_state": {"method": "r²SCAN", "program": "dft", "energy_above_hull_meV_per_atom": 0, "magnetic_order": "none"}, "notes_on_the_results": {"notes": ["Where the gap without exact exchange is narrow or closed, as it is here, HSE06's electronic permittivity can be far off.", "The remaining notes are on the crystal's structure and ground state.", "At its size, the gap in r²SCAN is typically 20 to 40% too narrow, by our tests, and can be under half the real one."]}, "run_times": {"this_property": ["HSE06 single point (6 atoms, 90 k-points): 11 s on 16 vCPUs (AMD EPYC).", "HSE06 DFPT permittivity and Born charges with their ground state (6 atoms, 90 k-points, further k-points of its own for the field's response): 58 s on 16 vCPUs (AMD EPYC).", "Together these used 18 vCPU-minutes."]}}